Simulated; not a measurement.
{"formula": "Ti2NbZn6", "space_group": "P6/mmm", "property": "a calculation that gave no result", "of": {"calculation": "magnetocrystalline anisotropy", "settings": {"functional": "r2SCAN", "self-consistent": false}}, "method": {"name": "magnetocrystalline anisotropy, for the crystal as relaxed in r²SCAN", "program": "dft"}, "caution": "The crystal's structure or ground state is in some doubt; see the notes after the results.", "structure": {"cell": {"a": 7.307, "c": 2.93}, "sites": [["Ti", "2c", "1/3", "2/3", 0], ["Nb", "1a", 0, 0, 0], ["Zn", "6k", 0.3341, 0, 0.5]], "relaxed_in": "r²SCAN", "starting_structure": "a calculated one from the Alexandria database"}, "ground_state": {"method": "r²SCAN", "program": "dft", "energy_above_hull_meV_per_atom": 86, "magnetic_order": "antiferromagnetic", "kind_of_order_is_decided_in_this_method": false}, "notes_on_the_results": {"notes": ["The anisotropy is not settled, since the spins' response to spin–orbit coupling could not be solved.", "The remaining notes are on the crystal's structure and ground state.", "The magnetic order is undecided, since the lowest states are too close to rank with confidence. DFT often gives a metal weak moments that the real one lacks, so this one's may not be real."]}, "run_times": {"this_calculation": ["r²SCAN single point with force-theorem magnetic anisotropy, stopped by an error (18 atoms, 195 k-points, spin-polarised): 1.9 min on 16 vCPUs (AMD EPYC)."]}}